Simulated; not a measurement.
{"formula": "Ba2AuHfSe5", "space_group": "Cmc2_1", "property": "relaxed structure and formation energy", "method": {"name": "r²SCAN+rVV10", "program": "dft"}, "notes": ["The values with spin–orbit coupling rest on a further run, with no atom moved. All the others leave it out.", "The hull is built from a list of measured and predicted phases of these elements, in the same method. Most of those were relaxed by a learned potential and then loosely by DFT, which in a few left the potential's cell as it was.", "In our tests the cohesive energies of 22 transition metals missed by 0.4 eV per atom on average, and a compound carries its elements' errors in proportion.", "The states at the Fermi level are averaged over about 0.1 eV.", "A label such as Ba1 counts that element's sites, in the structure's order.", "The formation energy is relative to bcc Ba, fcc Au, hcp Hf and trigonal Se.", "Our list of phases has no other structure of this formula, so none was compared."], "structure": {"cell": {"a": 4.019, "b": 19.348, "c": 12.936}, "sites": [["Ba", "4a", 0, 0.123, 0], ["Ba", "4a", 0, 0.1235, 0.3904], ["Au", "4a", 0, 0.4598, 0.1147], ["Hf", "4a", 0, 0.2155, 0.6954], ["Se", "4a", 0, 0.0726, 0.7209], ["Se", "4a", 0, 0.291, 0.0547], ["Se", "4a", 0, 0.2924, 0.334], ["Se", "4a", 0, 0.3494, 0.6962], ["Se", "4a", 0, 0.498, 0.4363]], "relaxed_in": "r²SCAN+rVV10", "before_relaxation": {"source": "a calculated one from the Alexandria database", "space_group": "Cmc2_1", "cell": {"a": 4.065, "b": 19.993, "c": 12.994}, "sites": [["Ba", "4a", 0, 0.1221, 0], ["Ba", "4a", 0, 0.1239, 0.3966], ["Au", "4a", 0, 0.4543, 0.1183], ["Hf", "4a", 0, 0.22, 0.6974], ["Se", "4a", 0, 0.0818, 0.7232], ["Se", "4a", 0, 0.2869, 0.0572], ["Se", "4a", 0, 0.2897, 0.3362], ["Se", "4a", 0, 0.3502, 0.6995], ["Se", "4a", 0, 0.4994, 0.4417]]}}, "values": {"formation_energy_eV_per_atom": -1.562, "energy_above_hull_meV_per_atom": 77, "cohesive_energy_eV_per_atom": 4.72, "band_gap_eV": 0.0, "states_at_fermi_level_per_eV_per_atom": 0.18, "unenhanced_sommerfeld_coefficient_mJ_per_K2_per_mol_of_atoms": 0.44, "density_g_per_cm3": 6.9, "volume_Å3_per_atom": 27.94, "magnetic_order": "none", "formation_energy_with_spin_orbit_eV_per_atom": -1.561, "band_gap_with_spin_orbit_eV": 0.0, "states_at_fermi_level_with_spin_orbit_per_eV_per_atom": 0.18, "dimensions_of_bonding": 3, "is_polar": true, "nearest_neighbours_Å": {"Au–Se": 2.45, "Hf–Se": 2.59, "Ba–Se": 3.19}, "neighbours": {"Ba1": "8 Se at 3.19 to 3.74 Å", "Ba2": "7 Se at 3.21 to 3.36 Å", "Au": "4 Se (1 at 2.45, 2 at 2.51 and 1 at 3.36 Å) [AuSe₃ trigonal plane; 1 more Se at 3.84 Å]", "Hf": "6 Se at 2.59 to 2.78 Å [HfSe₆ octahedron, angles 82 to 96°]", "Se1": "2 Au at 2.51 Å (106° apart), 1 Hf at 2.78 Å and 1 Ba at 3.74 Å", "Se2": "2 Hf at 2.71 Å (96° apart), 3 Ba (1 at 3.33 and 2 at 3.36 Å) and 1 Au at 3.36 Å", "Se3": "2 Hf at 2.70 Å (96° apart) and 3 Ba (1 at 3.35 and 2 at 3.37 Å)", "Se4": "1 Hf at 2.59 Å and 4 Ba (2 at 3.26 and 2 at 3.28 Å)", "Se5": "1 Au at 2.45 Å and 4 Ba (2 at 3.19 and 2 at 3.21 Å)"}, "shortest_distances_of_other_pairs_Å": {"Ba–Au": 3.88}, "lowest_mixture_of_other_formulas": [{"formula": "Ba4HfSe6", "space_group": "R-3c", "share_of_atoms": 0.407, "formation_energy_eV_per_atom": -2.208, "structure_is_from": "our own calculations"}, {"formula": "BaHfSe3", "space_group": "Pnma", "share_of_atoms": 0.37, "formation_energy_eV_per_atom": -1.942, "structure_is_from": "our own calculations"}, {"formula": "AuSe", "space_group": "C2/m", "share_of_atoms": 0.222, "formation_energy_eV_per_atom": -0.088, "structure_is_from": "the Materials Project"}], "energy_above_that_mixture_meV_per_atom": 77}, "notes_on_the_results": {"notes": ["DFT reaches this structure both by itself and after a learned potential has taken the relaxation's first steps. No distortion of lower symmetry was looked for, except any that an order of spins or orbitals brings, so the crystal may be unstable against one.", "Through its 8 Se, Ba1 shares faces with 2 Ba and 1 Hf, edges with 4 Ba and 2 Hf, and corners with 4 Ba, 5 Au and 2 Hf. Through its 7 Se, Ba2 shares faces with 2 Ba, edges with 4 Ba, 2 Au and 3 Hf, and corners with 4 Ba and 2 Hf. Through its 4 Se, Au shares edges with 2 Ba and 2 Hf, and corners with 5 Ba and 2 Au (Au–Se–Au 106°). Through its 6 Se, Hf shares a face with 1 Ba, edges with 5 Ba, 2 Au and 2 Hf, and corners with 4 Ba.", "No lower state came from starting with parallel or opposed spins.", "Its electrons could fill whole bands, but these overlap the next by at least 1.39 eV."], "on_the_method": {"known_error": "On compounds with a large volume per atom in our tests, it missed measured formation enthalpies by 0.06 eV per atom and volumes by 1.7% on average. Its competing phases and elements may have used any of our builds. Put on one zero, their energies agreed within 0.13 meV per atom in nine of ten, but about one magnetic run in fifty ended in another state."}}, "run_times": {"relaxation_and_ground_state": ["The learned potential PET-MAD, first guess at the structure, which DFT may not use (18 atoms): 10 s on 4 vCPUs (AMD EPYC).", "r²SCAN+rVV10 single point, 2 runs (18 atoms, 20 k-points, spin-polarised): 34 to 58 s each on 4 vCPUs.", "r²SCAN+rVV10 single point, 10 runs: from 13 s (18 atoms, 81 k-points, light settings) to 83 s (36 atoms, 40 k-points, spin-polarised, light settings) on 16 vCPUs (AMD EPYC), summing to 6.0 min.", "r²SCAN+rVV10 relaxation, 2 runs (18 atoms): 25 s (40 k-points, 6 steps) and 77 s (80 k-points, 8 steps) on 16 vCPUs (AMD EPYC).", "r²SCAN+rVV10 single point with band energies (18 atoms, 80 k-points, bands at 122 k-points): 61 s on 16 vCPUs (AMD EPYC).", "r²SCAN+rVV10 single point with density of states (18 atoms, 81 k-points, 648-point k-mesh for the density of states): 52 s on 16 vCPUs (AMD EPYC).", "r²SCAN+rVV10+SOC single point with density of states (18 atoms, 81 k-points, 648-point k-mesh for the density of states): 5.8 min on 16 vCPUs (Intel Xeon).", "Together these used 4.2 vCPU-hours."]}}